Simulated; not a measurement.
{"formula": "SrIrF6", "space_group": "P-1", "property": "Mössbauer parameters", "of": {"nucleus": "193Ir"}, "method": {"name": "r²SCAN", "program": "dft", "known_error": "These runs use the DFT code's usual PAW data, as the ground state did."}, "notes": ["The hyperfine field rests on the calculated magnetic order, leaves out its orbital and dipolar parts, which can be as large, and isn't given as a value. It has hardly been tested at this nucleus, and may be several times off.", "Spin–orbit coupling is left out, which can move the gradients at and beside Ir. In our tests it moved some heavy elements' by next to nothing, and Bi's in Bi₂Se₃ by over half.", "The gradients are those of the magnetic state, whose order, uneven filling of the orbitals or slight distortion can give a site a gradient or an asymmetry that the structure's symmetry forbids.", "The gradient at Ir depends on how its open d shell is filled, which spin–orbit coupling, left out here, can change. In our tests on four salts of Fe with nearly degenerate d orbitals, the splittings were mostly 1.6 to 3 times too large.", "The remaining notes are on the crystal's structure and ground state.", "The magnetic orders were compared without spin–orbit coupling, which is strong on Ir, and can change which is lowest.", "r²SCAN can choose the wrong magnetic order, or give one to a crystal that really has none."], "caution": "The crystal's structure or ground state is in some doubt; see the notes after the results.", "values": {"sites": {"Ir": {"isomer_shift_mm_per_s": -1.56, "quadrupole_splitting_mm_per_s": -6.34, "Vzz_1e21_V_per_m2": -41.1, "asymmetry": 0.01, "Vzz_axis": "towards a neighbouring F", "contact_hyperfine_field_T": null}}}, "structure": {"cell": {"a": 4.599, "b": 4.791, "c": 4.821, "alpha": 97.49, "beta": 97.37, "gamma": 97.99}, "sites": [["Sr", "1a", 0, 0, 0], ["Ir", "1h", 0.5, 0.5, 0.5], ["F", "2i", 0.1553, 0.5602, 0.2567], ["F", "2i", 0.2589, 0.1587, 0.5621], ["F", "2i", 0.4436, 0.75, 0.8434]], "relaxed_in": "r²SCAN", "starting_structure": "a guess, made by putting other elements into another crystal's structure, and relaxing or resizing it with learned potentials"}, "ground_state": {"method": "r²SCAN", "program": "dft", "energy_above_hull_meV_per_atom": 0, "magnetic_order": "ferromagnetic", "kind_of_order_is_decided_in_this_method": false}, "notes_on_the_results": {"notes": ["The parameters are for atoms at rest. Velocities are for the γ ray of 73 keV. The splitting has the sign of eQVzz, for the ground level's tabulated quadrupole moment Q of +751 mb (Stone, IAEA, INDC(NDS)-0833, 2021).", "At Ir the calculation gives a contact hyperfine field of −42.7 T, counted as positive along the crystal's net spin moment.", "By Löwdin's projections in the DFT code, Ir's d orbitals hold 6.72 electrons, and dxy + dx²−y² − (dxz + dyz)/2 − dz² is −0.58, with z along the axis of Vzz. These counts move charge from anions to cations, so they compare only between sites with like neighbours, and to about 0.03 electron. A positive imbalance makes Vzz more positive, but uneven p orbitals, which aren't counted, often outweigh it.", "The isomer shift is against Ir metal, from the density at the nucleus by a straight line that is fitted to the measured shifts of 7 sites. So few sites make the known error itself unsure, and five of them are complex ions, which we calculated in salts of our own choice.", "The remaining notes are on the crystal's structure and ground state.", "The crystal's relaxation began in space group R-3 with 8 atoms in the primitive cell, and didn't keep that symmetry.", "The magnetic order is undecided, since the lowest states are too close to rank with confidence.", "Without a U, the gap in r²SCAN of a compound with moments on an open d shell can be several times too narrow.", "We don't give the band gap with spin–orbit coupling, which is in doubt."]}, "run_times": {"this_property": ["r²SCAN single point with electric field gradients (8 atoms, 420 k-points, spin-polarised): 45 s on 4 vCPUs (Intel Xeon).", "r²SCAN single point (8 atoms, 420 k-points, spin-polarised): 23 s on 16 vCPUs (AMD EPYC).", "Together these used 9.1 vCPU-minutes."]}}